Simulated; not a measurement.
{"formula": "YPd14Sn", "space_group": "P4/mmm", "property": "Mössbauer parameters", "of": {"nucleus": "119Sn"}, "method": {"name": "r²SCAN", "program": "dft", "known_error": "In our tests its isomer shifts missed 27 measured ones by 0.12 mm/s on average, and its splittings were typically a quarter off, and too large for tin(II)."}, "notes": ["The parameters are for atoms at rest. Velocities are for the γ ray of 23.87 keV. The splitting has the sign of eQVzz, for the excited level's tabulated quadrupole moment Q of −132 mb (Stone, IAEA, INDC(NDS)-0833, 2021).", "The isomer shift is against CaSnO₃ or SnO₂, from the density at the nucleus by a straight line that is fitted to the measured shifts of 27 sites. How well it ranks similar crystals hasn't been tested.", "Spin–orbit coupling is left out, which can move the gradients at and beside Sn. In our tests it moved some heavy elements' by next to nothing, and Bi's in Bi₂Se₃ by over half."], "values": {"sites": {"Sn": {"isomer_shift_mm_per_s": 1.41, "quadrupole_splitting_mm_per_s": 0.13, "Vzz_1e21_V_per_m2": -1.58, "asymmetry": 0, "Vzz_axis": "along c"}}}, "structure": {"cell": {"a": 5.644, "c": 7.904}, "sites": [["Y", "1a", 0, 0, 0], ["Pd", "1b", 0, 0, 0.5], ["Pd", "1d", 0.5, 0.5, 0.5], ["Pd", "2e", 0, 0.5, 0.5], ["Pd", "2f", 0, 0.5, 0], ["Pd", "8r", 0.2523, 0.2523, 0.2548], ["Sn", "1c", 0.5, 0.5, 0]], "relaxed_in": "r²SCAN", "starting_structure": "a calculated one from the Alexandria database"}, "ground_state": {"method": "r²SCAN", "program": "dft", "energy_above_hull_meV_per_atom": 25, "magnetic_order": "none"}, "notes_on_the_results": {"notes": ["At Sn, a coarser mesh of k-points changes the quadrupole splitting by 0.01 mm/s.", "By Löwdin's projections, Sn's valence shell holds 1.30 s and 2.57 p electrons, of which the p orbital along the axis of Vzz holds 0.87 electrons, and the two across it 0.85 each on average. These counts move charge from anions to cations, so they compare only between sites with like neighbours, and to about 0.03 electron. In our tests an imbalance of under 0.2 electron followed the gradient poorly. In a few test crystals an s electron was worth about +3.6 mm/s of shift, and a p electron −0.4."]}, "run_times": {"this_property": ["r²SCAN single point with electric field gradients (16 atoms, 720 k-points): 38 s on 16 vCPUs (Intel Xeon).", "r²SCAN single point with electric field gradients (16 atoms, 392 k-points): 41 s on 4 vCPUs (Intel Xeon).", "r²SCAN single point (16 atoms, 864 k-points): 65 s on 16 vCPUs (Intel Xeon).", "Together these used 30 vCPU-minutes."]}}